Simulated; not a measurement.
{"formula": "Ba2Pd6InSn", "space_group": "C2/m", "property": "Bader charges", "method": {"name": "r²SCAN, with Bader's analysis of the density", "program": "our DFT code", "known_error": "In our tests on over 100 crystals, our DFT code's and VASP's mean charges of an element differed by 0.01 e in the median, and by about 0.3 e at most, in perchlorates, where our DFT code's match a calculation with all the electrons."}, "notes": ["Sites are numbered by element in the order of the structure's list, and are given only where an element's atoms differ by 0.05 e or more.", "A Bader charge is not an oxidation state: in a salt it's usually smaller, and in an alloy it also counts how the atoms share the space.", "Our own script averages the atoms' charges, and gives any maximum of the density on a bond between two like atoms of a non-metal or metalloid to those atoms.", "Electrons between the atoms, as in an electride, count as an atom's unless the density has a maximum there.", "The values leave out spin–orbit coupling."], "structure": {"cell": {"a": 12.867, "b": 5.726, "c": 8.879, "beta": 132.92}, "sites": [["Ba", "4i", 0.2518, 0, 0.7977], ["Pd", "4i", 0.2494, 0, 0.3967], ["Pd", "8j", 0.0245, 0.2455, 0.2792], ["In", "2a", 0, 0, 0], ["Sn", "2d", 0, 0.5, 0.5]], "relaxed_in": "r²SCAN", "starting_structure": "a calculated one from the Alexandria database"}, "values": {"mean_charges_e": {"Ba": 1.34, "Pd": -0.57, "In": 0.37, "Sn": 0.35}, "charges_of_unlike_sites_e": {"Pd1": -0.48, "Pd2": -0.61}, "mean_basin_volumes_Å3": {"Ba": 27.7, "Pd": 23.2, "In": 21.9, "Sn": 22.9}}, "ground_state": {"method": "r²SCAN", "program": "our DFT code", "energy_above_hull_meV_per_atom": 54, "magnetic_order": "none"}, "run_times": {"this_property": ["Our DFT code, r²SCAN single point with Bader charges (10 atoms, 360 k-points): 22 s on 16 vCPUs (AMD EPYC)."]}}